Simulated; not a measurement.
{"formula": "WSe2", "space_group": "P6_3/mmc", "property": "a dopant's or impurity's charge states, levels and formation energy", "of": {"defect": "interstitial Mn"}, "series": ["Guests between the atoms in WSe2 (P6_3/mmc)", "Mn between the atoms in different crystals"], "results": {"r²SCAN+rVV10": {"method": {"name": "r²SCAN+rVV10 supercell at one k-point, searched from several starting structures in PBEsol, corrected for its size, and set against HSE06's band edges, with the energies of the states that are stable or nearly so from a larger supercell of 114 atoms at four k-points", "program": "VASP 6.6.1 for the supercells and the alignment of the band edges, and our DFT code for the host's permittivities, gap in HSE06 and competing phases, with our own scripts for the search, the relaxations and the size correction", "known_error": "As it's run here, against 10 measured levels of interstitials (all in Si or Ge), this method was 0.08 eV off on average, or 7% of the gap (18% at worst), where guessing mid-gap is 27% off. Any that it didn't find in the gap (2) count as at its edge. That passed our mark. The tests of the method as it's run here weren't blind: the calculation, and our rules for which values count, were refined after results on those cases had been seen, though nothing was fitted to them. Formation energies were checked only for 8 interstitial 3d metals in Si, and were 0.43 eV (16%) from measured ones on average, and mostly too low.", "formation_energies": "They are VASP's, all lowered by 0.01 eV, which is our DFT code's difference from it on single points at a charge of +2, each with its own elements. That is because VASP's PAW files here are lighter."}, "values": {"host_band_gap_in_HSE06_eV": 1.5, "stable_charges": [2, 1, 0, -1], "transition_levels": [{"charges": "+2/+1", "above_valence_band_eV": 0.95, "below_conduction_band_eV": 0.55}, {"charges": "+1/0", "above_valence_band_eV": 1.19, "below_conduction_band_eV": 0.31}, {"charges": "0/-1", "above_valence_band_eV": 1.41, "below_conduction_band_eV": 0.09}], "formation_energy_with_fermi_level_at_valence_band_top_eV": {"+2": 1.38, "+1": 2.34, "0": 3.53, "-1": 4.94, "-2": 7.06}, "formation_energy_with_fermi_level_in_mid_gap_eV": 2.89, "growth_for_these_energies": {"favours_the_defect": "most", "chemical_potentials_from_elements_at_0_K_eV": {"Mn": -1.07}, "in_equilibrium_with": ["elemental W", "solid MnSe from the Materials Project"]}, "unpaired_electrons": {"+2": 5, "+1": 4, "0": 3, "-1": 2}, "capture_of_a_carrier": {"check_of_the_relaxation_energy": {"method": "r²SCAN+rVV10 in VASP, on its own structures, corrected for each cell's size", "in_the_first_supercell_at_one_k_point_eV": 0.03, "in_114_atoms_with_four_k_points_eV": 0.01, "note": "With those four the defect's level is a partly filled band, which can hide a real Jahn–Teller distortion, so that cell's value may itself be too low."}, "charge_before": 1, "captures": "hole", "zero_phonon_line_eV": 0.95, "relaxation_energy_eV": 0.03, "mean_phonon_energy_meV": null, "huang_rhys_factor": null, "classical_barrier_to_nonradiative_capture_eV": null, "emission_peak_if_radiative_eV": 0.92, "emission_width_at_300_K_eV": 0.09}}, "bader_charges": {"method": "Bader's partition of r²SCAN+rVV10's density in our DFT code, on VASP's structures and spins, in units of e. They are usually much smaller than formal charges.", "by_the_cell's_charge": {"+2": {"guest": 1.21, "nearest_neighbours": [{"element": "Se", "count": 6, "mean_charge": -0.7, "in_the_perfect_crystal": -0.59}]}, "+1": {"guest": 1.05, "nearest_neighbours": [{"element": "Se", "count": 6, "mean_charge": -0.7, "in_the_perfect_crystal": -0.59}]}, "0": {"guest": 0.75, "nearest_neighbours": [{"element": "W", "count": 1, "mean_charge": 1.06, "in_the_perfect_crystal": 1.17}, {"element": "Se", "count": 4, "mean_charge": -0.71, "in_the_perfect_crystal": -0.59}]}, "−1": {"guest": 0.69, "nearest_neighbours": [{"element": "W", "count": 1, "mean_charge": 1.03, "in_the_perfect_crystal": 1.17}, {"element": "Se", "count": 4, "mean_charge": -0.72, "in_the_perfect_crystal": -0.59}]}}}, "second_code": {"method": "Our DFT code repeated the stable states in r²SCAN+rVV10 as single points on VASP's structures and spins, with its own PAW files and its own energies of the elements. It then searched each for a lower electronic state, with the spin free and the atoms held. The structures, the band edges, any change in a larger supercell and any hydrogen-like estimate are taken from the first calculation, so those aren't checked.", "levels_above_valence_band": {"(+2/+1)": {"VASP_eV": 0.95, "dft_eV": 0.95, "difference_as_percent_of_the_gap": 0.1}, "(+1/0)": {"VASP_eV": 1.19, "dft_eV": 1.18, "difference_as_percent_of_the_gap": -0.6}, "(0/−1)": {"VASP_eV": 1.41, "dft_eV": 1.42, "difference_as_percent_of_the_gap": 0.9}}, "formation_energy_from_the_elements_in_mid_gap": {"VASP_eV": 1.83, "dft_eV": 1.82, "difference_as_percent": -0.7}, "search_by_charge": {"+2": "It found no state more than 0.05 eV lower.", "+1": "It found no state more than 0.05 eV lower.", "0": "It found no state more than 0.05 eV lower.", "−1": "It found no state more than 0.05 eV lower."}}}, "HSE06": {"method": {"name": "HSE06 supercell at one k-point, with the atoms relaxed from where r²SCAN+rVV10 left them after a search in PBEsol, and corrected for its size, with r²SCAN+rVV10's changes of energy in a larger supercell of 114 atoms at four k-points", "program": "Our DFT code, after the semilocal runs in VASP 6.6.1, with our own scripts for the search, the relaxations and the size correction", "known_error": "As it's run here, against 9 measured levels of interstitials (all in Si or Ge), this method was 0.13 eV off on average, or 12% of the gap (28% at worst), where guessing mid-gap is 26% off. Any that it didn't find in the gap (2) count as at its edge. That missed our pass mark, since it lacked over a fifth of the levels. It gave no value for 1 more. The tests of the method as it's run here weren't blind: the calculation, and our rules for which values count, were refined after results on those cases had been seen, though nothing was fitted to them."}, "values": {"host_band_gap_eV": 1.51, "stable_charges": [2, 1, 0], "further_charges_may_be_stable": true, "transition_levels": [{"charges": "+2/+1", "above_valence_band_eV": 0.95, "below_conduction_band_eV": 0.56}, {"charges": "+1/0", "above_valence_band_eV": null, "below_conduction_band_eV": null}], "capture_of_a_carrier": {"charge_before": 1, "captures": "hole", "zero_phonon_line_eV": 0.95, "relaxation_energy_eV": 0.02, "mean_phonon_energy_meV": null, "huang_rhys_factor": null, "classical_barrier_to_nonradiative_capture_eV": null, "emission_peak_if_radiative_eV": 0.93, "emission_width_at_300_K_eV": 0.07}}}, "DD-RSH-CAM": {"method": {"name": "DD-RSH-CAM supercell at one k-point, with the atoms relaxed from where r²SCAN+rVV10 left them after a search in PBEsol, and corrected for its size, with r²SCAN+rVV10's changes of energy in a larger supercell of 114 atoms at four k-points", "program": "Our DFT code, after the semilocal runs in VASP 6.6.1, with our own scripts for the search, the relaxations and the size correction", "known_error": "As it's run here, against 9 measured levels of interstitials (all in Si or Ge), this method was 0.23 eV off on average, or 20% of the gap (54% at worst), and mostly too high, where guessing mid-gap is 26% off. Any that it didn't find in the gap (2) count as at its edge. That missed our pass mark, since it lacked over a fifth of the levels. It gave no value for 1 more. The tests of the method as it's run here weren't blind: the calculation, and our rules for which values count, were refined after results on those cases had been seen, though nothing was fitted to them."}, "values": {"host_band_gap_eV": 1.51, "stable_charges": [2, 1, 0], "further_charges_may_be_stable": true, "transition_levels": [{"charges": "+2/+1", "above_valence_band_eV": 0.91, "below_conduction_band_eV": 0.6}, {"charges": "+1/0", "above_valence_band_eV": null, "below_conduction_band_eV": null}], "capture_of_a_carrier": {"charge_before": 1, "captures": "hole", "zero_phonon_line_eV": 0.91, "relaxation_energy_eV": 0.02, "mean_phonon_energy_meV": null, "huang_rhys_factor": null, "classical_barrier_to_nonradiative_capture_eV": null, "emission_peak_if_radiative_eV": 0.9, "emission_width_at_300_K_eV": 0.07}}}}, "agreement": "The functionals r²SCAN+rVV10, HSE06 and DD-RSH-CAM agree that this defect can turn positive (a donor level), but not on whether it can also turn negative (an acceptor level): in r²SCAN+rVV10 it is stable at a charge of +2, +1, 0 and −1; in HSE06 and DD-RSH-CAM at +2, +1 and 0. A level counts here however deep it is, and needn't dope the crystal. Further charges may be stable in HSE06 and DD-RSH-CAM. The one level that can be compared is (+2/+1): r²SCAN+rVV10, HSE06 and DD-RSH-CAM put it 63%, 63% and 60% of the way up their gaps, and differ by 3% of the gap. Levels that aren't settled in HSE06 and DD-RSH-CAM are left out of this comparison, and may differ more. These results aren't independent: the hybrids start from r²SCAN+rVV10's structures and spins, or from each other's, and try no other charge, and r²SCAN+rVV10 takes HSE06's band edges. At a charge of +1 their spins differ, with a net moment of 4 μB in r²SCAN+rVV10, 6 μB in HSE06 and 6 μB in DD-RSH-CAM.", "formation_energy_from_the_elements_in_mid_gap": {"about": "The guest comes from its element at 0 K, and any atom that it replaces returns to its own, so no compound limits their chemical potentials. The Fermi level is in the middle of HSE06's gap, and each method has its own lowest charge there. The elements have r²SCAN's structures and magnetic orders in each method, but for weak moments and moves worth under 0.05 eV, and any change that r²SCAN found in a larger supercell is added in each. Unless it's noted otherwise, the r²SCAN and rev-vdW-DF2 values are VASP's, shifted by our DFT code's difference from it on single points in r²SCAN. The HSE06 value comes from the same code and supercells as its levels, with no dispersion forces. The rev-vdW-DF2 value comes from single points in VASP on r²SCAN's structures and spins, at each charge within 0.5 eV of the lowest in r²SCAN. HSE06's and rev-vdW-DF2's formation energies haven't been checked against measurements. The charge in mid-gap is +2 in r²SCAN+rVV10, +2 in HSE06, +1 in rev-vdW-DF2. HSE06's value rests on elemental Mn, and a hybrid is poorly suited to a magnetic metal.", "r²SCAN+rVV10": {"program": "VASP, shifted towards our DFT code", "charge": 2, "energy_eV": 1.82}, "HSE06": {"program": "our DFT code", "charge": 2, "energy_eV": 1.4, "by_charge_with_fermi_level_at_valence_band_top_eV": {"+2": -0.12, "+1": 0.83}}, "rev-vdW-DF2": {"program": "VASP, shifted towards our DFT code", "charge": 1, "energy_eV": 2.49}, "agreement": {"on_the_sign": "they agree", "spread_eV": 1.09, "spread_as_percent_of_the_mean_size": 57}}, "explaining_quantities": {"about": "These are for the first supercell, and the charges that came out stable, except those whose energy is only an estimate. Each functional relaxes from the last one's structure, and stops once it's predicted to gain under 8 meV more (16 in r²SCAN, after its first step), so distances may be a few hundredths of an Å off its own minimum, or still the last one's. One k-point can split bonds that should be equal, by as much as 6% for a soft centre in a narrow gap, and so a splitting of that size doesn't show a real distortion. A guest's move off its site may be false too. Orbitals are Kohn–Sham ones at the supercell's one k-point, which misses the band edges, and count from that functional's own valence-band top with no correction for the cell's charge, so they aren't transition levels. The nearest atoms needn't all be bonded.", "host_band_edges_on_r²SCAN+rVV10's_structure_with_the_mean_potentials_aligned": {"r²SCAN+rVV10": {"valence_band_top_eV": 0.0, "conduction_band_bottom_eV": 1.12}, "HSE06": {"valence_band_top_eV": -0.2, "conduction_band_bottom_eV": 1.3}}, "host_static_permittivity_in_r²SCAN_principal_values": [6.3, 14.6, 14.6], "r²SCAN+rVV10": {"moments_and_shares": "within VASP's atomic spheres", "by_charge": {"+2": {"nearest_atoms_Å": {"Se": [2.56, 2.57, 2.57, 2.57, 2.58, 2.58]}, "largest_move_of_a_host_atom_Å": 0.08, "the_cell's_moment_μB": 5, "moment_on_the_guest_μB": 4.32, "highest_filled_orbital": {"eV": -0.27, "percent_on_the_guest": 0}, "lowest_empty_orbital": {"eV": 1.1, "percent_on_the_guest": 9}}, "+1": {"nearest_atoms_Å": {"Se": [2.56, 2.56, 2.56, 2.56, 2.56, 2.56]}, "largest_move_of_a_host_atom_Å": 0.08, "the_cell's_moment_μB": 4, "moment_on_the_guest_μB": 4.0, "highest_filled_orbital": {"eV": 1.14, "percent_on_the_guest": 35}, "lowest_empty_orbital": {"eV": 1.19, "percent_on_the_guest": 7}}, "0": {"nearest_atoms_Å": {"Se": [2.3, 2.31, 2.36, 2.36], "W": [2.69]}, "largest_move_of_a_host_atom_Å": 0.23, "the_cell's_moment_μB": 3, "moment_on_the_guest_μB": 3.26, "highest_filled_orbital": {"eV": 0.9, "percent_on_the_guest": 38}, "lowest_empty_orbital": {"eV": 1.28, "percent_on_the_guest": 18}}, "-1": {"nearest_atoms_Å": {"Se": [2.29, 2.29, 2.29, 2.32], "W": [2.68]}, "largest_move_of_a_host_atom_Å": 0.17, "the_cell's_moment_μB": 2, "moment_on_the_guest_μB": 3.01, "highest_filled_orbital": {"eV": 1.07, "percent_on_the_guest": 29}, "lowest_empty_orbital": {"eV": 1.47, "percent_on_the_guest": 6}}}}, "HSE06": {"moments_and_shares": "Hirshfeld's and Voronoi's, in our DFT code", "by_charge": {"+2": {"nearest_atoms_Å": {"Se": [2.58, 2.58, 2.58, 2.59, 2.59, 2.6]}, "largest_move_of_a_host_atom_Å": 0.09, "the_cell's_moment_μB": 5, "moment_on_the_guest_μB": 4.44, "highest_filled_orbital": {"eV": -0.3, "percent_on_the_guest": 0}, "lowest_empty_orbital": {"eV": 1.5, "percent_on_the_guest": 11}}, "+1": {"nearest_atoms_Å": {"Se": [2.58, 2.59, 2.59, 2.59, 2.59, 2.59]}, "largest_move_of_a_host_atom_Å": 0.09, "the_cell's_moment_μB": 6, "moment_on_the_guest_μB": 4.56, "highest_filled_orbital": {"eV": 1.17, "percent_on_the_guest": 12}, "lowest_empty_orbital": {"eV": 1.73, "percent_on_the_guest": 7}}}}, "DD-RSH-CAM": {"moments_and_shares": "Hirshfeld's and Voronoi's, in our DFT code", "by_charge": {"+2": {"nearest_atoms_Å": {"Se": [2.59, 2.59, 2.59, 2.59, 2.6, 2.6]}, "largest_move_of_a_host_atom_Å": 0.1, "the_cell's_moment_μB": 5, "moment_on_the_guest_μB": 4.55, "highest_filled_orbital": {"eV": -0.28, "percent_on_the_guest": 0}, "lowest_empty_orbital": {"eV": 1.5, "percent_on_the_guest": 12}}, "+1": {"nearest_atoms_Å": {"Se": [2.6, 2.6, 2.61, 2.61, 2.61, 2.61]}, "largest_move_of_a_host_atom_Å": 0.11, "the_cell's_moment_μB": 6, "moment_on_the_guest_μB": 4.68, "highest_filled_orbital": {"eV": 1.09, "percent_on_the_guest": 12}, "lowest_empty_orbital": {"eV": 1.73, "percent_on_the_guest": 6}}}}}, "structure": {"host": {"relaxed_in": "r²SCAN+rVV10", "relaxed_by": "our DFT code", "cell": {"a": 3.3, "c": 13.151}, "sites": [["W", "2c", "1/3", "2/3", 0.25], ["Se", "4f", "1/3", "2/3", 0.6234]], "starting_structure": "a measured one from the Crystallography Open Database"}, "defect_in_r²SCAN+rVV10": {"supercell_vectors_Å": [[9.9, 0.0, 0.0], [4.95, 8.574, 0.0], [0.0, 0.0, 13.151]], "the_16_nearest_atoms_from_the_guest_by_charge_Å": {"+2": [["Se", 1.66, 0.94, -1.7], ["Se", -0.01, 1.92, 1.7], ["Se", -1.68, 0.94, -1.7], ["Se", 1.67, -0.98, 1.7], ["Se", -1.68, -0.98, 1.7], ["Se", -0.01, -1.95, -1.69], ["W", -0.01, 1.89, -3.35], ["W", 1.66, 0.95, 3.35], ["W", 1.65, -0.99, -3.34], ["W", -1.66, 0.95, 3.35], ["W", 0.0, -1.93, 3.35], ["W", -1.67, -0.99, -3.34], ["Se", -0.01, 3.79, -1.67], ["Se", 3.3, 1.9, 1.67], ["Se", -3.31, 1.9, 1.67], ["Se", 3.3, -1.93, -1.67]], "+1": [["Se", -1.65, -0.97, -1.7], ["Se", 0.02, -1.93, 1.68], ["Se", 1.65, 0.97, 1.69], ["Se", -1.65, 0.99, 1.69], ["Se", 1.65, -0.98, -1.69], ["Se", -0.01, 1.93, -1.69], ["W", -1.66, -0.96, 3.33], ["W", 1.66, 0.96, -3.33], ["W", 1.67, -0.97, 3.34], ["W", -1.66, 0.97, -3.34], ["W", -0.01, 1.94, 3.35], ["W", 0.01, -1.94, -3.36], ["Se", -3.3, -1.9, 1.65], ["Se", 3.3, 1.9, -1.66], ["Se", 3.31, -1.9, 1.66], ["Se", -3.31, 1.9, -1.66]], "0": [["Se", -1.82, -0.93, 1.05], ["Se", 1.85, -0.9, 1.04], ["Se", 0.03, 0.16, -2.35], ["Se", 0.05, 2.11, 1.04], ["W", 0.03, 0.11, 2.68], ["Se", 0.03, -3.7, 1.08], ["Se", -1.63, -2.71, -2.24], ["Se", 1.68, -2.72, -2.24], ["Se", -3.27, 0.13, -2.24], ["Se", -3.28, 2.02, 1.09], ["Se", 3.32, 0.14, -2.24], ["Se", 3.35, 2.02, 1.1], ["Se", -1.62, 3.0, -2.24], ["Se", 1.68, 3.0, -2.24], ["W", 1.66, -2.77, 2.76], ["W", -1.62, -2.79, 2.77]], "-1": [["Se", -1.79, -1.03, 1.0], ["Se", 1.8, -1.0, 1.01], ["Se", 0.03, 2.06, 1.01], ["Se", 0.01, 0.0, -2.32], ["W", 0.01, 0.0, 2.68], ["Se", 0.01, -3.81, 1.07], ["Se", -3.29, 1.92, 1.07], ["Se", -3.29, 0.0, -2.24], ["Se", -1.64, -2.85, -2.24], ["Se", 3.32, 1.92, 1.08], ["Se", -1.64, 2.86, -2.24], ["Se", 1.67, -2.85, -2.24], ["Se", 3.31, 0.0, -2.25], ["Se", 1.66, 2.86, -2.25], ["W", -1.66, 2.86, 2.75], ["W", 1.65, -2.88, 2.75]]}}}, "notes": {"on all the methods": ["Charges from +3 to −3 were calculated, in a supercell of 54 atoms whose images lie 9.9 Å apart. There, at one mean-value k-point, away from Γ, VASP relaxed 110 defect structures with PBEsol, and then, with r²SCAN+rVV10, the best at each charge that the defect held. A relaxation stops, often at its first step in the second functional, once it is predicted to gain under 4 meV more in the first or 8 meV in the second (16 after its first step), and that gain is counted. One that runs out of steps may have up to 50 meV left. The size correction (after Kumagai and Oba) uses a static permittivity of 6.4 to 14.6 by axis. That correction takes the crystal as uniform, and served for the search's comparisons of sites, structures and spins in PBEsol and r²SCAN+rVV10, and for relaxation energies. For the formation energies and levels it was then replaced, in each functional and supercell, by a like correction for a Gaussian charge in a stack of dielectric slabs, one for each layer, with 0.7 Å of vacuum between them and the same overall permittivities. That includes a dipole across the nearest gap between layers, whose size was matched to the far atoms' potentials. None of the tests against measurements used the slabs. Of the structures in PBEsol, 60 began from random places, at charges of +2, +1, 0, −1 and −2, and three of these came to no usable end. Where PBEsol left other forms near the best there, the lowest few were relaxed in r²SCAN+rVV10 too. Last, five in PBEsol began from the best structure of a nearby charge. That stage, with its finds carried to nearby charges, lowered the first supercell's own state by 0.55 eV at +2 and 0.11 eV at +1.", "Only its likeliest places and some random ones were calculated, so a lower one may have been missed.", "A guest that takes a host atom's site, and leaves that atom between the others, can count as this defect too, but the search often misses such forms. The values aren't compared with those of the two as separate defects, which may cost less.", "Only the nearest neighbours are listed, so longer bonds may be left out.", "Every value leaves out spin–orbit coupling, which in r²SCAN+rVV10 narrows the host's gap by 0.08 eV (7%).", "The host was relaxed with its symmetry kept. On a coarser k-mesh that both codes took, VASP's gap with the supercell's PAW files differs from our DFT code's in HSE06 by +0.019 eV (+1.3%), and in DD-RSH-CAM by +0.040 eV (+2.7%).", "DD-RSH-CAM's share of exact exchange comes from the electronic permittivity in r²SCAN, and wasn't made self-consistent. Fitted to the screening in the random-phase approximation on r²SCAN's bands, its inverse range is 1.36 Å⁻¹.", "The search can still miss a lower structure. In 91 settled defects of a random sample, twelve further random starting structures at each charge that they held lowered the least energy at some Fermi level by over 0.1 eV in 11, in r²SCAN's first supercell. The median of those falls was 0.4 eV (17% of the gap), and the largest 1.9 eV. Counting unstable charges too, 27 of 424 states fell by over 0.1 eV. This record's values include no such further random structures.", "At a charge of +1, the stage with random starts replaced the search's earlier state, for a gain of under 0.5 eV. That earlier state didn't go on to any larger supercell or hybrid, where it could be the lower. ", "To scale any error here, 0.1 eV is 6.7% of this crystal's gap in HSE06. The tests and other runs of ours that the methods' notes cite mostly used earlier builds of the programs."], "on r²SCAN+rVV10": ["At a charge of +1, HSE06's search found another spin lower, by up to 0.21 eV. That may not have been run or counted in r²SCAN, so its energy there may be too high, and a level wrong or missing.", "Aligned by the mean electrostatic potential, HSE06's valence-band top lies 0.20 eV below r²SCAN+rVV10's, and its conduction-band bottom 0.18 eV above r²SCAN+rVV10's, whose gap is 1.12 eV with the supercell's settings. Unless it is said below, a deep level stays put while those edges move, so its depth changes by that edge's shift.", "With r²SCAN+rVV10, VASP also relaxed the states that are stable or nearly so in a larger supercell, of 114 atoms whose images lie 14.4 Å apart, and corrected them likewise. That changed their energies by +0.02 eV at +2, −0.03 eV at +1, −0.02 eV at 0 and −0.10 eV at −1. In that cell they and the perfect crystal were last relaxed with four k-points in place of one, which by itself changed their energies by up to 0.01 eV. The results include those changes, while the structures and the relaxation that follows a capture are the first cell's. Any other charge takes the change of the nearest one that was repeated. Counting from the valence-band top, the first cell alone gave (+2/+1) at 1.00 eV; (+1/0) at 1.18 eV; (0/−1) at 1.49 eV.", "At a charge of +2, with five unpaired electrons and 91% of the atoms' spin on one Mn, it has 6 Se at 2.57 Å. At a charge of +1, with four unpaired electrons and 90% of the atoms' spin on one Mn, it has 6 Se at 2.56 Å. At a charge of 0, with three unpaired electrons and 85% of the atoms' spin on one Mn, it has 4 Se at 2.30 to 2.36 Å and 1 W at 2.69 Å. At a charge of −1, with two unpaired electrons and 74% of the atoms' spin on one Mn, it has 4 Se at 2.29 to 2.32 Å and 1 W at 2.68 Å.", "From its element at 0 K, whatever else that would form, it costs 1.07 eV less.", "At a charge of +1 the defect can capture a hole from the valence-band top, which frees 0.95 eV. The atoms then move, by 1.3 amu^½ Å in mass-weighted distance, and give 0.03 eV to phonons, so the emission peaks at 0.92 eV. They relax too little within the cell for the phonons' energy to be told from noise, but by a classical estimate the band is 0.09 eV wide at half its height at 300 K. As it came, that energy is 25 meV, for a Huang–Rhys factor of 1.2, which is only for information. The two states' parabolas cross 7.2 eV up, which is the classical barrier to capture without light. Any error in HSE06's gap passes into these energies. This isn't the light of a transition within Mn's own d or f shells, which wasn't calculated. With so little relaxation the barrier can't be told from noise either. In our tests of an earlier version of this method in GaN, emission peaks were 0.15 to 0.9 eV too low, or 4 to 26% of its gap.", "Each layer's mean position in its plane was held, since in a supercell one defect can make whole layers slide, as it couldn't in a large crystal. Where Mn has a partly filled d or f shell, its levels are less sure, since r²SCAN misplaces such a shell.", "With the Fermi level at the valence-band top, the formation energy is 9.43 eV at a charge of −3. By these runs that charge is never stable, and in a larger cell the defect may not keep it.", "No formation energy is given at a charge of +3, where the spin that lay lowest in PBEsol had some of its charge in a band, so that the one that was kept may be an excited state.", "At a charge of −2, where it isn't stable, the last carriers may be the band's own, which only so small a cell holds near the defect. The level (0/−1) lies inside r²SCAN's own conduction band, and would leave the gap if it moved with that edge to HSE06's. The level (0/−1) lies so near the conduction-band bottom that the charge −1 may not be stable. The charges +1 and 0 are stable by 0.12 eV at most, which is within this method's error, so they may not all be stable.", "The chemical potentials rest on energies at 0 K in r²SCAN+rVV10, by our DFT code, of the elements, the host and any competing phases, each relaxed within its symmetry and searched for lower magnetic states in small cells. Those phases were picked from lists of known and predicted crystals by earlier calculations and learned potentials' estimates, so one may have been missed. Unmeasured cells that seem to be only the host with a little of the guest weren't counted."], "on HSE06": ["Our DFT code then relaxed the perfect cell and eight of the defect's structures in HSE06, on the same lattice but without dispersion forces. The perfect cell's atoms moved by up to 0.01 Å, which gained 0.03 eV, and the defect's structures were given the same moves beforehand. The valence-band top and the gap of 1.51 eV are HSE06's by our DFT code for the crystal's own cell, whose atoms were relaxed likewise, but on a k-mesh and with its symmetry kept. That widened the gap by 0.01 eV.", "At each structure's end our DFT code searched for a lower electronic state, with the net spin free. The atoms were held in that search, so it can miss a state that is lower only once they have moved. At a charge of +3 it found a state 2.92 eV lower, with a net moment of 4.0 μB, which isn't counted, since a carrier is in a band or a wide orbital there, which gains too much by exchange with itself in so small a cell. At a charge of +1 the state that counts is that search's, with six unpaired electrons, and lies 0.21 eV below the state with four unpaired electrons from which the search began, which is part of its gain on relaxing. At a charge of −3 the state that counts is that search's, with opposed moments and no net spin, and lies 1.41 eV below the state with no net spin from which the search began, which is part of its gain on relaxing.", "With r²SCAN+rVV10, VASP also relaxed the states that are stable or nearly so in a larger supercell, of 114 atoms whose images lie 14.4 Å apart, and corrected them likewise. That changed their energies by +0.02 eV at +2, −0.03 eV at +1, −0.02 eV at 0 and −0.10 eV at −1. In that cell they and the perfect crystal were last relaxed with four k-points in place of one, which by itself changed their energies by up to 0.01 eV. HSE06 wasn't run in that cell, and its energies at those charges are given the same changes. Any other charge takes the change of the nearest one that was repeated.", "As the Fermi level rises through the gap, the defect's charge goes from +2 to +1, then 0. (+2/+1) lies 0.95 eV above the valence-band top and 0.56 eV below the conduction-band bottom. (+1/0) isn't settled: at a charge of 0, a further electron may well be held like the one before it, but this method can't show by how much. It isn't known whether the defect can turn negative.", "Counting from the valence-band top, the study from r²SCAN+rVV10's energies, in HSE06's gap of 1.50 eV on r²SCAN's structure, has (+2/+1) at 0.95 eV; (+1/0) at 1.19 eV; (0/−1) at 1.41 eV.", "At a charge of +2, with five unpaired electrons and 89% of the atoms' spin on one Mn, it has 6 Se at 2.59 Å. At a charge of +1, with six unpaired electrons and 75% of the atoms' spin on one Mn, it has 6 Se at 2.59 Å.", "The defect's own relaxation in HSE06 gained 0.03 eV at +3, 0.01 eV at +2, 0.23 eV at +1, 0.04 eV at 0, 0.07 eV at −1, 0.15 eV at −2 and 1.42 eV at −3.", "At a charge of +1 the defect can capture a hole from the valence-band top, which frees 0.95 eV. The atoms then move, by 1.2 amu^½ Å in mass-weighted distance, and give 0.02 eV to phonons, so the emission peaks at 0.93 eV. They relax too little within the cell for the phonons' energy to be told from noise, but by a classical estimate the band is 0.07 eV wide at half its height at 300 K. As it came, that energy is 26 meV, for a Huang–Rhys factor of 0.7, which is only for information. The two states' parabolas cross 11.6 eV up, which is the classical barrier to capture without light. Any error in HSE06's gap passes into these energies. This isn't the light of a transition within Mn's own d or f shells, which wasn't calculated. With so little relaxation the barrier can't be told from noise either. This hybrid's light, as it's calculated here, wasn't checked against measurement. This capture's relaxation rests on one k-point in the first supercell, and has no usable check on more. ", "Each layer's mean position in its plane was held, since in a supercell one defect can make whole layers slide, as it couldn't in a large crystal. Where Mn has a partly filled d or f shell, its levels are less sure, since its starting structures and spins come from semilocal functionals, and a hybrid too can misplace such a shell.", "These further numbers aren't settled. By HSE06's own states, at +3, +2, +1, 0, −1, −2 and −3, (+1/0) lies 0.10 eV inside the conduction band."], "on DD-RSH-CAM": ["Our DFT code then relaxed the perfect cell and eight of the defect's structures in DD-RSH-CAM, on the same lattice but without dispersion forces. The perfect cell's atoms moved by up to 0.01 Å, which gained 0.02 eV, and the defect's structures were given the same moves beforehand. The valence-band top and the gap of 1.51 eV are DD-RSH-CAM's by our DFT code for the crystal's own cell, whose atoms were relaxed likewise, but on a k-mesh and with its symmetry kept. That widened the gap by 0.01 eV. DD-RSH-CAM's share of exact exchange falls from 100% at short range to 8% at long range, which is the inverse of the crystal's electronic permittivity, and is half way between at 0.4 Å. Where a band edge is made of d levels whose shell isn't full, DD-RSH-CAM's gap can be far too wide: by 1 to 3 eV in the monoxides from MnO to NiO (Liu et al., 2020, J. Phys.: Condens. Matter 32, 015502). In our tests it is 0.7 eV too wide in TiO₂, whose shell is empty, and in LiCoO₂, whose cobalt has no moment, it is 6.5 eV where HSE06 gives 4.2.", "At each structure's end our DFT code searched for a lower electronic state, with the net spin free. The atoms were held in that search, so it can miss a state that is lower only once they have moved. At a charge of +3 it found a state 4.40 eV lower, with a net moment of 4.0 μB, which isn't counted, since a carrier is in a band or a wide orbital there, which gains too much by exchange with itself in so small a cell. At a charge of +1 the state that counts is that search's, with six unpaired electrons, and lies 0.21 eV below the state with four unpaired electrons from which the search began, which is part of its gain on relaxing. At a charge of −3 the state that counts is that search's, with two unpaired electrons, and lies 3.38 eV below the state with no net spin from which the search began, which is part of its gain on relaxing.", "With r²SCAN+rVV10, VASP also relaxed the states that are stable or nearly so in a larger supercell, of 114 atoms whose images lie 14.4 Å apart, and corrected them likewise. That changed their energies by +0.02 eV at +2, −0.03 eV at +1, −0.02 eV at 0 and −0.10 eV at −1. In that cell they and the perfect crystal were last relaxed with four k-points in place of one, which by itself changed their energies by up to 0.01 eV. DD-RSH-CAM wasn't run in that cell, and its energies at those charges are given the same changes. Any other charge takes the change of the nearest one that was repeated.", "As the Fermi level rises through the gap, the defect's charge goes from +2 to +1, then 0. (+2/+1) lies 0.91 eV above the valence-band top and 0.60 eV below the conduction-band bottom. (+1/0) isn't settled: at a charge of 0, a further electron may well be held like the one before it, but this method can't show by how much. It isn't known whether the defect can turn negative.", "Counting from the valence-band top, the study from r²SCAN+rVV10's energies, in HSE06's gap of 1.5 eV, has (+2/+1) at 0.95 eV; (+1/0) at 1.19 eV; (0/−1) at 1.41 eV. That puts (+2/+1) 0.55 eV, (+1/0) 0.31 eV and (0/−1) 0.09 eV below HSE06's conduction-band bottom.", "At a charge of +2, with five unpaired electrons and 91% of the atoms' spin on one Mn, it has 6 Se at 2.60 Å. At a charge of +1, with six unpaired electrons and 77% of the atoms' spin on one Mn, it has 6 Se at 2.61 Å.", "The defect's own relaxation in DD-RSH-CAM gained 0.14 eV at +3, 0.02 eV at +2, 0.29 eV at +1, 0.24 eV at 0, 0.32 eV at −1, 0.40 eV at −2 and 3.44 eV at −3.", "At a charge of +1 the defect can capture a hole from the valence-band top, which frees 0.91 eV. The atoms then move, by 1.6 amu^½ Å in mass-weighted distance, and give 0.02 eV to phonons, so the emission peaks at 0.90 eV. They relax too little within the cell for the phonons' energy to be told from noise, but by a classical estimate the band is 0.07 eV wide at half its height at 300 K. As it came, that energy is 24 meV, for a Huang–Rhys factor of 0.7, which is only for information. The two states' parabolas cross 12.4 eV up, which is the classical barrier to capture without light. Any error in DD-RSH-CAM's gap passes into these energies. This isn't the light of a transition within Mn's own d or f shells, which wasn't calculated. With so little relaxation the barrier can't be told from noise either. This hybrid's light, as it's calculated here, wasn't checked against measurement. This capture's relaxation rests on one k-point in the first supercell, and has no usable check on more. ", "Each layer's mean position in its plane was held, since in a supercell one defect can make whole layers slide, as it couldn't in a large crystal. Where Mn has a partly filled d or f shell, its levels are less sure, since its starting structures and spins come from semilocal functionals, and a hybrid too can misplace such a shell.", "These further numbers aren't settled. By DD-RSH-CAM's own states, at +3, +2, +1, 0, −1, −2 and −3, (+1/0) lies 0.55 eV inside the conduction band. The energy of so spread an electron depends on the cell. At its one k-point, the perfect crystal's lowest empty level lies 0.39 eV above the conduction-band bottom, and the electron gains up to 0.15 eV by exchange with itself."]}, "run_times": ["HSE06 single point, with a search for lower states, in our DFT code, 2 runs (54 to 55 atoms): 353 to 746 s each on 8 vCPUs (AMD EPYC, Intel Xeon).", "HSE06 relaxation, with a search for lower states, in our DFT code, 11 runs (54 to 55 atoms): 285 to 4,445 s each on 8 vCPUs (AMD EPYC, Intel Xeon).", "HSE06 band edges of the host in our DFT code, 2 runs (6 atoms): 7 to 9 s each on 16 vCPUs (AMD EPYC).", "HSE06 relaxation of the host's own cell in our DFT code (6 atoms): 26 s on 8 vCPUs (Intel Xeon).", "DD-RSH-CAM single point, with a search for lower states, in our DFT code, 2 runs (54 to 55 atoms): 405 to 867 s each on 8 vCPUs (AMD EPYC, Intel Xeon).", "DD-RSH-CAM relaxation, with a search for lower states, in our DFT code, 11 runs (54 to 55 atoms): 228 to 4,005 s each on 8 vCPUs (AMD EPYC, Intel Xeon).", "DD-RSH-CAM band edges of the host in our DFT code, 2 runs (6 atoms): 6 to 12 s each on 16 vCPUs (AMD EPYC).", "DD-RSH-CAM relaxation of the host's own cell in our DFT code (6 atoms): 17 s on 8 vCPUs (Intel Xeon).", "HSE06 single point of a reference in our DFT code (29 atoms): 716 s on 8 vCPUs (AMD EPYC).", "r²SCAN+rVV10 single point, with a search for lower states, in our DFT code, 5 runs (54 to 55 atoms): 122 to 338 s each on 8 vCPUs (AMD EPYC, Intel Xeon).", "r²SCAN+rVV10 single point of a reference in our DFT code (29 atoms): 79 s on 8 vCPUs (AMD EPYC)."]}